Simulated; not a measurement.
{"formula": "Ti4AlSnN2", "space_group": "P-6m2", "property": "electric field gradients and quadrupole couplings", "method": {"name": "r²SCAN", "program": "dft", "known_error": "In our tests on 74 crystals, 83 quadrupole couplings of various elements lay typically 10% from the measured ones, and within 25% four times in five, though small ones can be far off."}, "notes": ["The gradients are for atoms at rest. Vzz is the tensor's principal value of largest size. A coupling is the size of eQVzz/h, for the isotope's tabulated quadrupole moment Q (Stone, IAEA, INDC(NDS)-0833, 2021). A site's number counts its element's sites in the structure's order.", "Spin–orbit coupling is left out, which can move the gradients at and beside Sn. In our tests it moved some heavy elements' by next to nothing, and Bi's in Bi₂Se₃ by over half."], "caution": "Some of these results are doubtful; see the notes after them.", "values": {"sites": {"Ti1": {"Vzz_1e21_V_per_m2": 0.99, "asymmetry": 0.0, "isotope": "49Ti", "quadrupole_coupling_size_MHz": 5.91, "highest_NQR_line_MHz": 1.27}, "Ti2": {"Vzz_1e21_V_per_m2": 1.0, "asymmetry": 0.0, "isotope": "49Ti", "quadrupole_coupling_size_MHz": 6.0, "highest_NQR_line_MHz": 1.29}, "Al": {"Vzz_1e21_V_per_m2": -4.24, "asymmetry": 0.0, "Vzz_axis": "along c", "isotope": "27Al", "quadrupole_coupling_size_MHz": 15.0, "highest_NQR_line_MHz": 4.51}, "Sn": {"Vzz_1e21_V_per_m2": -25.8, "asymmetry": 0.0}, "N": {"Vzz_1e21_V_per_m2": 0.1, "asymmetry": 0.0, "isotope": "14N", "quadrupole_coupling_size_MHz": 0.051, "highest_NQR_line_MHz": 0.039}}}, "structure": {"cell": {"a": 3.033, "c": 13.717}, "sites": [["Ti", "2g", 0, 0, 0.3301], ["Ti", "2h", "1/3", "2/3", 0.1624], ["Al", "1a", 0, 0, 0], ["Sn", "1d", "1/3", "2/3", 0.5], ["N", "2i", "2/3", "1/3", 0.2454]], "relaxed_in": "r²SCAN", "starting_structure": "a calculated one from the Open Quantum Materials Database"}, "ground_state": {"method": "r²SCAN", "program": "dft", "energy_above_hull_meV_per_atom": 22, "magnetic_order": "none"}, "notes_on_the_results": {"notes": ["By Löwdin's projections, Al's p orbital along the axis of Vzz holds 1.06 electrons, and the two across it 0.69 each on average. These counts move charge from anions to cations, so they compare only between sites with like neighbours, and to about 0.03 electron. In our tests such counts followed large changes of a gradient, but not always those of about 10%.", "At Ti1, Ti2, Sn and N, a coarser mesh of k-points may change the gradient by up to a quarter, or by 0.04 × 10²¹ V/m² where it is small."]}, "run_times": {"this_property": ["r²SCAN single point with electric field gradients (8 atoms, 4,374 k-points): 18 s on 16 vCPUs (AMD EPYC).", "r²SCAN single point with electric field gradients (8 atoms, 2,205 k-points): 35 s on 4 vCPUs (AMD EPYC).", "r²SCAN single point (8 atoms, 1,024 k-points): 30 s on 4 vCPUs (AMD EPYC).", "Together these used 9.1 vCPU-minutes."]}}